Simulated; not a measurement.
{"formula": "GeTe", "space_group": "R-3m", "property": "relaxed structure and formation energy", "method": {"name": "r²SCAN+rVV10", "program": "dft", "known_error": "On layered crystals in our tests, it missed measured formation enthalpies by 0.08 eV per atom and volumes by 1.9% on average. Its competing phases and elements may have used any of our builds. Put on one zero, their energies agreed within 0.13 meV per atom in nine of ten, but about one magnetic run in fifty ended in another state."}, "notes": ["A learned potential took the relaxation's first steps, and DFT finished it. No distortion of lower symmetry was looked for, except any that an order of spins or orbitals brings, so the crystal may be unstable against one.", "The values with spin–orbit coupling rest on a further run, with no atom moved. All the others leave it out.", "The hull is built from a list of measured and predicted phases of these elements, in the same method. Most of those were relaxed by a learned potential and then loosely by DFT, which in a few left the potential's cell as it was.", "The formation energy is relative to diamond Ge and trigonal Te."], "caution": "Some of these results are doubtful; see the notes after them.", "values": {"formation_energy_eV_per_atom": -0.066, "energy_above_hull_meV_per_atom": 0, "cohesive_energy_eV_per_atom": 3.35, "band_gap_eV": 0.0, "states_at_fermi_level_per_eV_per_atom": 0.03, "unenhanced_sommerfeld_coefficient_mJ_per_K2_per_mol_of_atoms": 0.08, "density_g_per_cm3": 5.84, "volume_Å3_per_atom": 28.48, "magnetic_order": "none", "formation_energy_with_spin_orbit_eV_per_atom": -0.061, "band_gap_with_spin_orbit_eV": 0.0, "states_at_fermi_level_with_spin_orbit_per_eV_per_atom": 0.04, "dimensions_of_bonding": 2, "is_polar": false, "nearest_neighbours_Å": {"Ge–Te": 2.75}, "neighbours": {"Ge": "3 Te at 2.75 Å and 3 Ge at 2.95 Å", "Te": "3 Ge at 2.75 Å"}, "lowest_mixture_of_other_formulas": [{"formula": "Ge2Te3", "space_group": "P-31m", "share_of_atoms": 0.833, "formation_energy_eV_per_atom": -0.035, "structure_is_from": "Alexandria"}, {"formula": "Ge", "share_of_atoms": 0.167}], "energy_above_that_mixture_meV_per_atom": -36}, "measured": ["Measured on GeTe (R3m): Sommerfeld coefficient 0.66 mJ/(K²·mol of atoms) (low-temperature calorimetry).", "Measured on GeTe (distorted rock salt, R3m): band gap 0.6 eV.", "Measured on GeTe (R3m): cohesive energy 589 kJ/mol (heats of formation).", "Measured on GeTe (R3m): cohesive energy 589 kJ/mol, or 3.05 eV per atom (heats of formation).", "Measured on GeTe (rhombohedral, R3m): density 6.19 g/cm³.", "Measured on GeTe (R3m): density 6.14 g/cm³.", "Measured on GeTe (R3m): formation enthalpy -0.174 eV/atom.", "Measured on GeTe (R3m): formation enthalpy -7.8 kcal/mol, or -0.169 eV/atom (298 K).", "Measured on GeTe (R3m): formation enthalpy -32.64 kJ/mol, or -0.16912 eV/atom (298 K).", "Measured on GeTe (amorphous): optical gap 0.7 eV (298 K, Tauc gap).", "Measured on GeTe (Fm-3m): volume 27.16 Å³/atom (diffraction).", "Measured on GeTe (Fm-3m): volume 27.27 Å³/atom (diffraction)."], "structure": {"cell": {"a": 4.016, "c": 24.468}, "sites": [["Ge", "6c", 0, 0, 0.1293], ["Te", "6c", 0, 0, 0.4023]], "relaxed_in": "r²SCAN+rVV10", "before_relaxation": {"source": "a calculated one from the Alexandria database", "space_group": "R-3m", "cell": {"a": 4.059, "c": 26.251}, "sites": [["Ge", "6c", 0, 0, 0.1307], ["Te", "6c", 0, 0, 0.4071]]}}, "notes_on_the_results": {"notes": ["The states at the Fermi level are averaged over about 0.1 eV. Its bands overlap so little that this average may be what gives it most of them, so they and the Sommerfeld coefficient are only rough.", "Through its 3 Te, Ge shares corners with 6 Ge (Ge–Te–Ge 94°).", "The strongest bonds, judged by their lengths, form layers, and the shortest contact between those is Ge–Ge at 2.95 Å.", "Another structure of this formula, one from Alexandria in space group R-3m too, lies 3 meV per atom below the crystal, which counts as a tie, and has nearly the same volume.", "Another structure of this formula, one from the Materials Project in space group R3m, lies 22 meV per atom above the crystal.", "No moments survive from a start with parallel spins.", "It has no gap, as the valence and conduction bands overlap, by at least 0.12 eV.", "With spin–orbit coupling it has no gap, as the valence and conduction bands overlap by at least 0.16 eV. Without it there is none, as they overlap by at least 0.12 eV. The two overlaps come from different k-points, so a change in them needn't all be the coupling's.", "Its bands, in r²SCAN+rVV10, touch or overlap only slightly, and that functional can close a real gap."]}, "run_times": {"relaxation_and_ground_state": ["The learned potential PET-MAD, first guess at the structure, which DFT may not use (4 atoms): 12 s on 4 vCPUs (AMD EPYC).", "r²SCAN+rVV10 single point, 3 runs (4 atoms): from 6 s (338 k-points, light settings) to 10 s (338 k-points, spin-polarised, light settings) on 4 vCPUs (AMD EPYC), summing to 25 s.", "r²SCAN+rVV10 relaxation, 2 runs (4 atoms, 7 steps): 11 s (196 k-points) and 14 s (392 k-points) on 4 vCPUs (AMD EPYC).", "r²SCAN+rVV10 relaxation (4 atoms, 2,646 k-points, 5 steps): 14 s on 16 vCPUs (AMD EPYC).", "r²SCAN+rVV10 single point with band energies, 3 runs (4 atoms, 400 k-points): from 8 s (bands at 11 k-points) to 15 s (bands at 213 k-points) on 4 vCPUs (AMD EPYC), summing to 32 s.", "r²SCAN+rVV10 single point with band energies (4 atoms, 400 k-points, bands at 611 k-points): 8 s on 16 vCPUs (AMD EPYC).", "r²SCAN+rVV10 single point with density of states (4 atoms, 1,372 k-points): 15 s on 4 vCPUs (AMD EPYC).", "r²SCAN+rVV10+SOC single point with density of states (4 atoms, 1,372 k-points): 15 s on 16 vCPUs (AMD EPYC).", "r²SCAN+rVV10+SOC single point with band energies (4 atoms, 1,372 k-points, bands at 11 k-points): 12 s on 16 vCPUs (AMD EPYC).", "Together these used 20 vCPU-minutes."]}}